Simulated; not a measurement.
{"formula": "Ta3Mo4", "space_group": "R-3m", "property": "orbital make-up of the electronic states", "method": {"name": "r²SCAN, with Löwdin's projections of the states", "program": "our DFT code", "known_error": "In our tests on 61 crystals, our DFT code and VASP agreed within 0.05 eV on a centre and 1 point on a share nine times in ten, but another choice of orbitals often changes a share by 10 to 60% of itself, and typically moves a centre by 0.1 eV, or by 0.3 for an early metal's d and 0.7 for a metal's p."}, "notes": ["Our DFT code projects the states on free atoms' orbitals, made orthogonal by Löwdin's method, and our own script averages over energy, so counts and shares are approximate.", "A shell's centre is the mean energy of the middle 80% of its filled states, over all its element's atoms, and its marks are the means around their 10% and 90% points. Its count includes its share of the bonds, so a formally empty shell has one too.", "Energies are from the Fermi level, and states are counted down to −17 eV. A shell may have gaps between its marks, so its centre is a mean and needn't be a level. Weight in a distant band can pull a mark far out, and the centre too.", "Densities of states are of both spins, and are converged to about 5%, except beside narrow peaks and in dips. Those at the Fermi level are averaged over about 0.1 eV, so beside a steep edge they take in its tail.", "The rest of the states lies in shells that aren't named, such as most elements' outer s, or in no orbital, as between the atoms. Most metals' empty p shells aren't projected on, so their neighbours' counts and shares take in part of that weight.", "These states are calculated without spin–orbit coupling, which would split Ta 5d."], "values": {"filled_shells": {"Ta 5d": {"electrons_per_atom": 3.9, "centre_eV": -2.23, "lower_mark_eV": -4.1, "upper_mark_eV": -0.6}, "Mo 4d": {"electrons_per_atom": 5.3, "centre_eV": -2.23, "lower_mark_eV": -4.1, "upper_mark_eV": -0.7}}, "states_at_the_fermi_level_per_eV_per_atom": 0.44, "mean_states_per_eV_per_atom_in_ranges_from_the_fermi_level": {"−1.5 to 0 eV": 1.16, "−0.3 to 0 eV": 0.51, "0 to 0.3 eV": 0.42, "0 to 1.5 eV": 0.47}, "shares_at_the_fermi_level_percent": {"Mo 4d": 46, "Ta 5d": 32, "the rest": 22}, "states_at_the_fermi_level_per_eV_per_atom_of_its_element": {"Ta 5d": 0.32, "Mo 4d": 0.35}}, "structure": {"cell": {"a": 4.508, "c": 19.692}, "sites": [["Ta", "3a", 0, 0, 0], ["Ta", "6c", 0, 0, 0.4264], ["Mo", "6c", 0, 0, 0.1463], ["Mo", "6c", 0, 0, 0.2839]], "relaxed_in": "r²SCAN", "starting_structure": "a calculated one from the Alexandria database"}, "ground_state": {"method": "r²SCAN", "program": "our DFT code", "energy_above_hull_meV_per_atom": 0, "magnetic_order": "none"}, "notes_on_the_results": {"notes": ["Within 1.5 eV of the Fermi level the density of states, per eV and atom and averaged over about 0.1 eV, is highest (1.83) at −1.00 eV. It stays above half of that from −2.58 to −0.43 eV, which reaches beyond those 1.5 eV. Within 1.5 eV of the Fermi level it is lowest (0.36) at +0.35 eV."]}, "run_times": {"this_property": ["Our DFT code, r²SCAN single point with density of states (7 atoms, 9×9×9 k-mesh, 17×17×17 k-mesh for the density of states): 17 s on 16 vCPUs (AMD EPYC)."]}}